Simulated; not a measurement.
{"formula": "C11H14ClN3O", "space_group": "P2_1", "property": "Bader charges", "method": {"name": "r²SCAN+rVV10, with Bader's analysis of the density", "program": "our DFT code", "known_error": "In our tests on over 100 crystals, our DFT code's and VASP's mean charges of an element differed by 0.01 e in the median, and by about 0.3 e at most, in perchlorates, where our DFT code's match a calculation with all the electrons."}, "notes": ["Sites are numbered by element in the order of the structure's list, and are given only where an element's atoms differ by 0.05 e or more.", "A Bader charge is not an oxidation state: in a salt it's usually smaller, and in an alloy it also counts how the atoms share the space.", "Our own script averages the atoms' charges, and gives any maximum of the density on a bond between two like atoms of a non-metal or metalloid to those atoms.", "The remaining notes are on the crystal's structure and ground state.", "In a crystal of molecules, the gap in r²SCAN+rVV10 was typically 35 to 45% narrower than by G₀W₀ in our tests."], "caution": "The crystal's structure or ground state is in some doubt; see the notes after the results.", "structure": {"cell": {"a": 7.446, "b": 5.2, "c": 14.279, "beta": 102.22}, "sites": [["C", "2a", -0.0148, 0.0183, 0.3361], ["C", "2a", 0.0109, 0.2373, 0.3969], ["C", "2a", 0.1377, 0.8703, 0.3273], ["C", "2a", 0.1838, 0.3124, 0.448], ["C", "2a", 0.2075, 0.5, 0.7049], ["C", "2a", 0.2973, 0.2928, 0.771], ["C", "2a", 0.2891, 0.7032, 0.6684], ["C", "2a", 0.3671, 0.3675, 0.8763], ["C", "2a", 0.3094, 0.9452, 0.3775], ["C", "2a", 0.3326, 0.1633, 0.437], ["C", "2a", 0.5164, 0.5711, 0.89], ["H", "2a", 0.1118, 0.3204, 0.9098], ["H", "2a", 0.1621, 0.6351, 0.8952], ["H", "2a", 0.1218, 0.7015, 0.2816], ["H", "2a", 0.2598, 0.4752, 0.9934], ["H", "2a", 0.1843, 0.9988, 0.5688], ["H", "2a", 0.2016, 0.1332, 0.77], ["H", "2a", 0.2015, 0.4822, 0.493], ["H", "2a", 0.2212, 0.128, 0.123], ["H", "2a", 0.2929, 0.8081, 0.1376], ["H", "2a", 0.4209, 0.1934, 0.9144], ["H", "2a", 0.4162, 0.2133, 0.7473], ["H", "2a", 0.4322, 0.7572, 0.6811], ["H", "2a", 0.4293, 0.834, 0.3708], ["H", "2a", 0.4696, 0.2167, 0.4747], ["O", "2a", 0.4855, 0.7934, 0.9133], ["N", "2a", 0.2156, 0.4586, 0.9205], ["N", "2a", 0.1587, 0.8451, 0.6075], ["N", "2a", 0.3228, -0.0056, 0.1267], ["Cl", "2a", 0.0428, 0.473, 0.1137]], "relaxed_in": "r²SCAN+rVV10", "starting_structure": "a measured one from the Crystallography Open Database"}, "values": {"mean_charges_e": {"C": 0.22, "H": 0.24, "O": -1.26, "N": -1.27, "Cl": -0.78}, "charges_of_unlike_sites_e": {"C1": -0.03, "C2": 0.4, "C3": -0.04, "C4": -0.04, "C5": -0.01, "C6": 0.03, "C7": 0.36, "C8": 0.3, "C9": -0.05, "C10": -0.07, "C11": 1.57, "H1": 0.49, "H2": 0.49, "H3": 0.09, "H4": 0.48, "H5": 0.47, "H6": 0.07, "H7": 0.07, "H8": 0.48, "H9": 0.46, "H10": 0.13, "H11": 0.02, "H12": 0.1, "H13": 0.02, "H14": 0.04, "N1": -1.13, "N2": -1.34, "N3": -1.33}, "mean_basin_volumes_Å3": {"C": 9.5, "H": 4.8, "O": 17.3, "N": 14.4, "Cl": 34.6}}, "ground_state": {"method": "r²SCAN+rVV10", "program": "our DFT code", "energy_above_hull_meV_per_atom": 136, "magnetic_order": "none"}, "notes_on_the_results": {"notes": ["The remaining notes are on the crystal's structure and ground state.", "The crystal's relaxation moved far from the starting structure.", "Its volume ends 7% smaller than in the measured structure from which it began. The calculation leaves out thermal and zero-point expansion."]}, "run_times": {"this_property": ["Our DFT code, r²SCAN+rVV10 single point with Bader charges (60 atoms, 80 k-points): 36 s on 16 vCPUs (AMD EPYC)."]}}